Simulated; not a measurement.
{"formula": "Ba2La3Cu2CmO10", "space_group": "Amm2", "property": "magnetic ground state among collinear orders", "method": {"name": "r²SCAN", "program": "dft", "known_error": "On compounds of Ce, Yb and the actinides in our tests, it told rightly whether a magnet has a net moment or is an antiferromagnet in 29 of 41, and gave moments to 30 of 43 that have no magnetic order."}, "notes": ["The moments are spins alone, and a site's is that within a sphere whose radius is about 0.4 of its atom's shortest bond.", "A label such as Cu1 counts that element's sites, in the structure's order.", "The values with spin–orbit coupling rest on a further run, with no atom moved and the spins started along c. All the others leave it out.", "Nearly all the compounds of Cm from which the hull is built are copies of like elements' compounds, so a missing competing phase is likelier than usual.", "r²SCAN binds monovalent Cu in oxides too weakly against divalent Cu and the metal, by about 0.1 eV for each Cu atom in our test against measurement. So it makes Cu₂O unstable against CuO and Cu, though the real one is stable."], "caution": "Some of these results are doubtful; see the notes after them.", "structure": {"cell": {"a": 5.849, "b": 9.643, "c": 9.588}, "sites": [["Ba", "4d", 0, 0.2478, 0], ["La", "2b", 0.5, 0, 0.4203], ["La", "4e", 0.5, 0.1743, 0.7479], ["Cu", "2a", 0, 0, 0.2448], ["Cu", "2a", 0, 0, 0.7509], ["Cm", "2b", 0.5, 0, 0.0729], ["O", "4c", 0.2374, 0, 0.61], ["O", "4c", 0.2388, 0, 0.892], ["O", "4e", 0.5, 0.2476, 0.9964], ["O", "8f", 0.2395, 0.1377, 0.2433]], "relaxed_in": "r²SCAN", "starting_structure": "a guess, made by putting other elements into another crystal's structure, with its cell estimated from like compounds, by learned potentials and a fit to DFT's volumes"}, "values": {"magnetic_order": "ferrimagnetic", "kind_of_order_is_decided_in_this_method": false, "net_moment_μB_per_formula_unit": 5.0, "magnetisation_T": 0.22, "site_moments_μB": {"Cu1": -0.61, "Cu2": -0.6, "Cm": 6.33, "O1": -0.1, "O2": -0.09, "O4": -0.1}, "with_spin_orbit": {"sizes_of_spin_moments_μB": {"Cu": 0.6, "Cm": 6.15}, "net_spin_moment_μB_per_formula_unit": 4.84}, "without_it_on_the_same_k_points": {"sizes_of_spin_moments_μB": {"Cu": 0.6, "Cm": 6.33}, "net_spin_moment_μB_per_formula_unit": 5.0}, "list_of_orders": [{"order": "the ground state's order (spins opposed in all of the Cm–Cu1 pairs at 3.36 Å, all of the Cm–Cu2 pairs at 4.26 Å and none of the Cu1–Cu2 pairs at 4.82 Å)", "energy_meV_per_magnetic_atom": -8.2}, {"order": "spins opposed in all of the Cm–Cu1 pairs at 3.36 Å, all of the Cm–Cu2 pairs at 4.26 Å and all of the Cu1–Cu2 pairs at 4.82 Å", "energy_meV_per_magnetic_atom": -7.9}, {"order": "spins opposed in all of the Cm–Cu1 pairs at 3.36 Å, all of the Cm–Cu2 pairs at 4.26 Å and half of the Cu1–Cu2 pairs at 4.82 Å", "energy_meV_per_magnetic_atom": -7.9}, {"order": "parallel spins", "energy_meV_per_magnetic_atom": 0}]}, "ground_state": {"method": "r²SCAN", "program": "dft", "energy_above_hull_meV_per_atom": 2}, "notes_on_the_results": {"notes": ["By their coarse meshes of k-points, the list's energies can be several meV off.", "The magnetic order is undecided, since the lowest states are too close to rank with confidence. One of them has opposed spins and no net moment, and the values are for another. Spins are opposed in all of the Cm–Cu1 pairs at 3.36 Å and in all of the Cm–Cu2 pairs at 4.25 Å. The pairs that O bridges at over 140° are Cm–O–Cu at 4.25 Å (175°), all opposed.", "This is the lowest state found from 18 collinear starts. The list's distances and energies, per Cu or Cm atom, are from rougher runs with fewer k-points, on the structure relaxed from parallel spins. With the two compared states relaxed and with the full k-points, this state lies 8.6 meV per Cu or Cm atom below parallel spins. The list leaves out further states, from −7.6 up.", "Without a U, the gap in r²SCAN of a compound with moments on an open d shell can be several times too narrow."]}}